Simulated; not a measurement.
{"series": "Core levels after adsorption of the compounds MCl3 on amorphous InGaZnO₄ with 6.9 OH per nm²", "what_changes": "the central atom M", "about": "These values are gathered from the members' own records, and the series may have further members that aren't given here. A pair of members is compared in the methods that have both. The methods disagree on it if two put it in opposite orders, each by more than any stated margin, and it's otherwise too close to tell if one is within that margin. Signs are counted likewise. A percentage is null where the mean size is within the margin. Agreement between methods doesn't show that they're right.", "quantities": [{"quantity": "shift of the named atom's line from the free molecule's, in eV", "methods_and_checks": ["Plane-wave PAW DFT in VASP 6.6.1, as the difference of total energies with and without a core hole, corrected on a surface for the hole's periodic images. Each functional takes the same structure, which r²SCAN+rVV10 in our DFT code relaxed, mostly from a learned potential's proposal. Each element's binding energies are tied to one measured line, so the functionals' agreement on their size shows little, and it's their changes between members that test them. The runs have a frozen core, and on our test molecules r²SCAN's 2p shifts of Al, Si, P and S were on average 6 to 7% larger than all-electron PySCF's, by up to 0.6 eV, and some metals' were off by as large a share or more. A small shift whose initial- and final-state parts nearly cancel can be off by a larger one. A member with unlike atoms of an element gives the sort that its note names. Unless the quantity names an element, that atom can be of another element from one member to the next, as the one that binds comes first. Outside metals each face has its own zero, its vacuum level, so a change of binding energy between faces includes that of their potentials, and spectra wouldn't show it as it stands. Members can differ in their site and coverage, and their own records have the known errors."], "members": [{"member": "BCl3", "note": "1s of B in BCl3, bonded to 3 Cl, and to O of the surface; counted from free BCl3's B bonded to 3 Cl; its sort is unchecked against measurements", "r²SCAN": -2.48, "HSE06": -2.47, "PBEsol": -2.53}, {"member": "AlCl3", "note": "2p3/2 of Al in AlCl3, bonded to 3 Cl, and to O of the surface; counted from free AlCl3's Al bonded to 3 Cl; its sort is unchecked against measurements", "r²SCAN": -3.15, "HSE06": -3.17, "PBEsol": -3.17}, {"member": "InCl3", "note": "3d5/2 of In in InCl3, bonded to 3 Cl, and to 2 O of the surface; counted from free InCl3's In bonded to 3 Cl; its own record has a doubt; its sort is unchecked against measurements", "r²SCAN": -2.98, "HSE06": -2.93, "PBEsol": -3.04}], "agreement": {"margin": 0.1, "all methods": {"on_each_member's_sign": {"agree": 3, "disagree": 0}, "on_each_pair's_order": {"agree": 3, "disagree": 0}}, "HSE06 against r²SCAN": {"on_each_member's_sign": {"agree": 3, "disagree": 0}, "on_each_pair's_order": {"agree": 3, "disagree": 0}, "mean_difference": 0.0133, "mean_absolute_difference_as_percent_of_the_mean_size": 0.9, "mean_absolute_difference_in_changes_between_members_as_percent_of_their_mean_size": 10.4}, "PBEsol against r²SCAN": {"on_each_member's_sign": {"agree": 3, "disagree": 0}, "on_each_pair's_order": {"agree": 3, "disagree": 0}, "mean_difference": -0.0433, "mean_absolute_difference_as_percent_of_the_mean_size": 1.5, "mean_absolute_difference_in_changes_between_members_as_percent_of_their_mean_size": 6.0}}}, {"quantity": "Cl 2p3/2 binding energy from the clean face's vacuum level, in eV", "methods_and_checks": ["Plane-wave PAW DFT in VASP 6.6.1, as the difference of total energies with and without a core hole, corrected on a surface for the hole's periodic images. Each functional takes the same structure, which r²SCAN+rVV10 in our DFT code relaxed, mostly from a learned potential's proposal. Each element's binding energies are tied to one measured line, so the functionals' agreement on their size shows little, and it's their changes between members that test them. The runs have a frozen core, and on our test molecules r²SCAN's 2p shifts of Al, Si, P and S were on average 6 to 7% larger than all-electron PySCF's, by up to 0.6 eV, and some metals' were off by as large a share or more. A small shift whose initial- and final-state parts nearly cancel can be off by a larger one. A member with unlike atoms of an element gives the sort that its note names. Unless the quantity names an element, that atom can be of another element from one member to the next, as the one that binds comes first. Outside metals each face has its own zero, its vacuum level, so a change of binding energy between faces includes that of their potentials, and spectra wouldn't show it as it stands. Members can differ in their site and coverage, and their own records have the known errors."], "members": [{"member": "BCl3", "note": "2p3/2 of Cl in BCl3, bonded to B, and to Zn of the surface; its sort is unchecked against measurements", "r²SCAN": 204.0, "HSE06": 204.04, "PBEsol": 203.94}, {"member": "AlCl3", "note": "2p3/2 of Cl in AlCl3, bonded to Al, and to Ga of the surface; its sort is unchecked against measurements", "r²SCAN": 204.04, "HSE06": 204.06, "PBEsol": 203.98}, {"member": "GaCl3", "note": "2p3/2 of Cl in GaCl3, bonded to Ga; the mean of 1 at 204.16 and 2 at 204.40 in r²SCAN; its sort is unchecked against measurements", "r²SCAN": 204.32, "HSE06": 204.37, "PBEsol": 204.26}, {"member": "InCl3", "note": "2p3/2 of Cl in InCl3, bonded to In, and to In of the surface; its own record has a doubt; its sort is unchecked against measurements", "r²SCAN": 203.64, "HSE06": 203.68, "PBEsol": 203.57}], "agreement": {"margin": 0.1, "all methods": {"on_each_member's_sign": {"agree": 4, "disagree": 0}, "on_each_pair's_order": {"agree": 5, "disagree": 0, "too_close_to_tell": 1}}, "HSE06 against r²SCAN": {"on_each_member's_sign": {"agree": 4, "disagree": 0}, "on_each_pair's_order": {"agree": 5, "disagree": 0, "too_close_to_tell": 1}, "mean_difference": 0.0375, "mean_absolute_difference_as_percent_of_the_mean_size": 0.0, "mean_absolute_difference_in_changes_between_members_as_percent_of_their_mean_size": 4.3}, "PBEsol against r²SCAN": {"on_each_member's_sign": {"agree": 4, "disagree": 0}, "on_each_pair's_order": {"agree": 5, "disagree": 0, "too_close_to_tell": 1}, "mean_difference": -0.0625, "mean_absolute_difference_as_percent_of_the_mean_size": 0.0, "mean_absolute_difference_in_changes_between_members_as_percent_of_their_mean_size": 1.4}}}, {"quantity": "shift from the substrate's own line, of a surface atom that the species has changed, in eV", "methods_and_checks": ["Plane-wave PAW DFT in VASP 6.6.1, as the difference of total energies with and without a core hole, corrected on a surface for the hole's periodic images. Each functional takes the same structure, which r²SCAN+rVV10 in our DFT code relaxed, mostly from a learned potential's proposal. Each element's binding energies are tied to one measured line, so the functionals' agreement on their size shows little, and it's their changes between members that test them. The runs have a frozen core, and on our test molecules r²SCAN's 2p shifts of Al, Si, P and S were on average 6 to 7% larger than all-electron PySCF's, by up to 0.6 eV, and some metals' were off by as large a share or more. A small shift whose initial- and final-state parts nearly cancel can be off by a larger one. A member with unlike atoms of an element gives the sort that its note names. Unless the quantity names an element, that atom can be of another element from one member to the next, as the one that binds comes first. Outside metals each face has its own zero, its vacuum level, so a change of binding energy between faces includes that of their potentials, and spectra wouldn't show it as it stands. Members can differ in their site and coverage, and their own records have the known errors."], "members": [{"member": "BCl3", "note": "2p3/2 of surface Zn bonded to 3 O, and to Cl of the species; its sort is unchecked against measurements", "r²SCAN": 0.49, "HSE06": 0.5, "PBEsol": 0.46}, {"member": "AlCl3", "note": "1s of surface O bonded to Zn and Ga, and to Al of the species; its sort is unchecked against measurements", "r²SCAN": 0.91, "HSE06": 0.9, "PBEsol": 0.9}, {"member": "GaCl3", "note": "1s of surface O bonded to H and Ga, and to Ga of the species; its sort is unchecked against measurements", "r²SCAN": 3.07, "HSE06": 3.14, "PBEsol": 2.88}, {"member": "InCl3", "note": "3d5/2 of surface In bonded to 4 O, and to Cl of the species; its own record has a doubt; its sort is unchecked against measurements", "r²SCAN": 0.78, "HSE06": 0.8, "PBEsol": 0.75}], "agreement": {"margin": 0.1, "all methods": {"on_each_member's_sign": {"agree": 4, "disagree": 0}, "on_each_pair's_order": {"agree": 5, "disagree": 0, "too_close_to_tell": 1}}, "HSE06 against r²SCAN": {"on_each_member's_sign": {"agree": 4, "disagree": 0}, "on_each_pair's_order": {"agree": 5, "disagree": 0, "too_close_to_tell": 1}, "mean_difference": 0.0225, "mean_absolute_difference_as_percent_of_the_mean_size": 2.1, "mean_absolute_difference_in_changes_between_members_as_percent_of_their_mean_size": 3.2}, "PBEsol against r²SCAN": {"on_each_member's_sign": {"agree": 4, "disagree": 0}, "on_each_pair's_order": {"agree": 6, "disagree": 0}, "mean_difference": -0.065, "mean_absolute_difference_as_percent_of_the_mean_size": 5.0, "mean_absolute_difference_in_changes_between_members_as_percent_of_their_mean_size": 6.9}}}]}